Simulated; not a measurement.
{"formula": "Dy2O2(SO4)", "space_group": "C2/c", "property": "surface energy and band edges", "of": {"face": "(2 0 -1)", "termination": "2 O, with O at 0.16 Å beneath it as cut"}, "method": {"name": "r²SCAN on a slab, with HSE06 for the band edges that are marked so", "program": "our DFT code", "known_error": "In our tests on ten faces, ionisation energies were on average 0.4 eV off in HSE06 and 0.8 in r²SCAN, and up to 1.1 and 1.7 too low (MgO), and seven faces' affinities 0.3 and 0.4 eV off on average, and up to 0.9 and 1.2; the surface energy is untested."}, "notes": ["The band edges are the crystal's own, and leave out the face's states in the gap.", "The cut breaks 16.7 Dy–O (2.27 to 2.70 Å) bonds per nm², for the two new faces together.", "The band edges leave out the 4f levels of Dy, which may really lie in the gap and set the ionisation energy or the affinity.", "The slab is bare and stoichiometric. A learned potential (PET-OMat) chose its cut and starting positions, from which r²SCAN relaxed it, with its middle held. A reconstruction may have been missed.", "The remaining notes are on the crystal's structure and ground state.", "Dy is calculated as trivalent, with its 4f electrons held in the core, so their moment and levels are left out. Its PAW file is pslibrary's, regenerated with an added f projector that was set by agreement with VASP.", "The gap in r²SCAN is usually too narrow, but the 4f levels that are left out, above all Pr's and Tb's, can really lie inside a wide gap, and make the real one narrower still."], "caution": "Some of these results are doubtful; see the notes after them.", "structure": {"cell": {"a": 13.353, "b": 4.142, "c": 7.99, "beta": 107.94}, "sites": [["Dy", "8f", 0.1713, 0.0094, 0.0846], ["S", "4e", 0, 0.4449, 0.25], ["O", "8f", 0.0004, 0.2321, 0.4002], ["O", "8f", 0.0951, 0.3545, 0.7982], ["O", "8f", 0.2452, 0.481, 0.6229]], "relaxed_in": "r²SCAN", "starting_structure": "a calculated one from the Open Quantum Materials Database", "slab": {"atoms": 54, "thickness_A": 17.5, "surface_cell": {"a": 4.14, "b": 8.94, "gamma": 76.6}}}, "values": {"surface_energy_J_per_m2": 0.83, "ionisation_energy_eV": 7.09, "electron_affinity_eV": 1.07, "ionisation_energy_hse06_eV": 7.82, "electron_affinity_hse06_eV": 0.73, "gap_at_face_eV": 5.23, "filled_surface_states_above_valence_top_eV": 0.36, "empty_surface_states_below_conduction_bottom_eV": 0.43, "tensile_surface_stress_averaged_over_directions_N_per_m": 2.6, "outer_atoms_move_out_from_slab_middle_A": {"O": {"least": -0.01, "greatest": 0.1}}}, "ground_state": {"method": "r²SCAN", "program": "our DFT code", "energy_above_hull_meV_per_atom": 0, "magnetic_order_without_4f_moments": "none"}, "notes_on_the_results": {"notes": ["The lowest of the face's empty states lies only 1.50 eV under the vacuum level, and so may reach well outside the face.", "The gap is wider than any in our tests, so the band edges may be off by more than in those."]}, "run_times": {"this_property": ["The learned potential PET-OMat, first guess at the structure, which DFT may not use (18 atoms): 8 s on 4 vCPUs (AMD EPYC).", "The learned potential PET-OMat, screening and relaxations of candidate slabs, 3 runs (at most 128 atoms): from 77 s (1 face) to 6.9 min (12 faces) on 16 vCPUs (Intel Xeon), summing to 9.7 min.", "Our DFT code, r²SCAN relaxation in a fixed cell (72 atoms, 6 k-points, cell with vacuum, 8 steps): 5 s on one H100 GPU.", "Our DFT code, r²SCAN relaxation in a fixed cell (36 atoms, 8 k-points, cell with vacuum, 6 steps): 69 s on 4 vCPUs (Intel Xeon Platinum 8375C).", "Our DFT code, r²SCAN single point, 4 runs: from 13 s (18 atoms, 75 k-points) to 62 s (72 atoms, 9 k-points, cell with vacuum) on 4 vCPUs, summing to 2.4 min.", "Our DFT code, r²SCAN relaxation in a fixed cell, 4 runs (cell with vacuum): from 12 s (54 atoms, 8 k-points, 7 steps) to 67 s (108 atoms, 6 k-points, 6 steps) on 16 vCPUs, summing to 2.2 min.", "Our DFT code, r²SCAN single point, 5 runs (cell with vacuum): from 7 s (36 atoms, 15 k-points) to 45 s (108 atoms, 9 k-points) on 16 vCPUs, summing to 91 s.", "Our DFT code, r²SCAN single point, 3 runs: from 19 s (18 atoms, 60 k-points) to 31 s (36 atoms, 6 k-points, cell with vacuum) on 4 vCPUs (Intel Xeon), summing to 69 s.", "Our DFT code, r²SCAN single point with band energies, 3 runs (cell with vacuum): from 29 s (54 atoms, 15 k-points, bands at 35 k-points) to 76 s (108 atoms, 9 k-points, bands at 17 k-points) on 16 vCPUs (Intel Xeon), summing to 2.6 min.", "Our DFT code, r²SCAN single point with band energies, 2 runs (18 atoms, bands at 1 k-point): 9 s (30 k-points) and 10 s (36 k-points) on 4 vCPUs (Intel Xeon).", "Our DFT code, HSE06 single point with band energies (18 atoms, 30 k-points, bands at 3 k-points): 43 s on 16 vCPUs (AMD EPYC).", "Our DFT code, HSE06 single point, 3 runs (cell with vacuum): from 3.3 min (36 atoms, 6 k-points) to 61 min (72 atoms, 4 k-points) on 16 vCPUs, summing to 69 min.", "Together these used 23 vCPU-hours and 5 s of an H100.", "These runs were for 3 cuts of its faces together."]}}